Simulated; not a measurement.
{"formula": "Li2LaTbO2Se2", "space_group": "P4mm", "property": "band gap", "method": {"name": "HSE06, without phonons or spin–orbit coupling", "program": "our DFT code", "known_error": "In our tests on six semiconductors with 4f electrons in the core, HSE06's gap was narrower than the measured one, mostly an edge of absorption, by 0.35 eV on average and by up to 0.6."}, "notes": ["Real 4f levels can lie within the gap, and absorb light below it.", "The remaining notes are on the crystal's structure and ground state.", "Tb is calculated as trivalent, with its 4f electrons held in the core, so their moment and levels are left out. Its PAW file is pslibrary's, regenerated with an added f projector that was set by agreement with VASP."], "values": {"band_gap_eV": 3.49, "gap_type": "direct", "valence_top_at": "Γ", "conduction_bottom_at": "Γ", "least_direct_gap_eV": 3.49}, "structure": {"cell": {"a": 3.998, "c": 9.015}, "sites": [["Li", "2c", 0.5, 0, 0], ["La", "1a", 0, 0, 0.373], ["Tb", "1b", 0.5, 0.5, 0.6316], ["O", "2c", 0.5, 0, 0.5132], ["Se", "1a", 0, 0, 0.8276], ["Se", "1b", 0.5, 0.5, 0.1755]], "relaxed_in": "r²SCAN", "starting_structure": "a calculated one from the Open Quantum Materials Database"}, "ground_state": {"method": "r²SCAN", "program": "our DFT code", "energy_above_hull_meV_per_atom": 21, "band_gap_eV": 3.11, "magnetic_order_without_4f_moments": "none"}, "notes_on_the_results": {"notes": ["The remaining notes are on the crystal's structure and ground state.", "Tb's filled 4f level can really lie above the anions' bands, and narrow the gap greatly. Tb₂O₃'s measured optical gap is 3.8 eV (quoted by Gillen et al., arXiv:1208.0503), while in our test HSE06 gave 5.1 with Tb's 4f shell frozen."]}, "run_times": {"this_property": ["Our DFT code, HSE06 single point with band energies (8 atoms, 36 k-points, bands at 3 k-points): 34 s on 16 vCPUs (Intel Xeon)."]}}